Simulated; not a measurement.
{"property": "capture of carriers at a defect's level", "host": "β-Ga₂O₃", "formula": "Ga2O3", "space_group": "C2/m", "defect": "In on a site of Ga next to a vacancy of Ga", "symbol": "In_Ga–v_Ga", "level": "(0/-1)", "lies_on": "site 1 of Ga's 2 kinds (4 O at a mean 1.84 Å in the crystal) and site 2 of Ga's 2 kinds (6 O at a mean 2.00 Å in the crystal)", "series": ["Capture at the levels of In_Ga–v_Ga in β-Ga₂O₃", "Capture at the (0/-1) level of In_Ga in β-Ga₂O₃, alone and with a neighbouring defect", "Capture at the (0/-1) level of v_Ga in β-Ga₂O₃, alone and with a neighbouring defect"], "method": "Every value is calculated by DFT, and not measured, in our plane-wave PAW DFT code. Each is under its method's name: the screened hybrid HSE06; DD-r²SCAN, which is r²SCAN with a share of 1/ε∞ = 0.265 of unscreened exact exchange; the middle-range hybrid HISS; or plain r²SCAN, whose gap is too narrow. The cell has 170 sites, on r²SCAN's lattice, with one mean-value k-point and smooth cutoffs centred on 510 eV (HSE06 and HISS) and 540 eV (DD-r²SCAN and r²SCAN). Each charge's start came from a search of many sites, shapes and spins in r²SCAN and HSE06, on an earlier build. HSE06 relaxed those starts. To find two states that a downhill path joins, one charge's structure is then given the other charge and relaxed. Each method relaxed both states at those spins, and followed each along the line through the minima, with closed shells kept unpolarised. Lower electronic states were searched for at both minima's structures, and not at the other points. The points take a looser SCF tolerance than the default, which moved a test's energy by under 0.2 meV. Where the carrier leaves its orbital on the defect, the difference of the two curves is extended as a straight line. Levels have Kumagai and Oba's correction (Phys. Rev. B 89, 195205), and count from that method's own band edges. The ions beyond the cell are added, as a second vibration that a point charge displaces, to the relaxation energies, Huang–Rhys factors, light, barriers and cross-sections. Cross-sections follow Alkauskas, Yan and Van de Walle (Phys. Rev. B 90, 075202), on each method's anharmonic curves. All take HSE06's electron–phonon coupling with the bands within 26 meV of the edge, uncorrected for the cell's charge, and a point charge's Sommerfeld factor at HSE06's harmonic mean mass. That analysis is by our own code. There is no spin–orbit coupling, dispersion term, vibrational entropy or narrowing of the gap by vibrations.", "lab_check": {"result": "This kind missed most of the marks that were set before it was compared with measurements. Only its levels passed. The figures are HSE06's, mostly for Si, Ge and GaN, and no gate oxide or silicon nitride was checked.", "levels": "Passed in HSE06 and DD-r²SCAN, and missed in the other two. 55 of 57 were found, and missed by 0.13 eV on average (10% of the gap), and by up to 0.67. DD-r²SCAN's missed by 0.13, HISS's by 0.18 and r²SCAN's by 0.28. Differences within a host missed by 0.14 eV, which is 90% of their mean size, though those over 0.2 eV had the right sign in 93% of pairs. The only three in oxides (Ga₂O₃ and ZnO) were all about 0.4 eV too shallow (34 to 71% of their depth). HSE06's gaps of GaN and AlN are 8% too narrow, and the other hybrids' 5 to 16% too wide. Oxides' gaps may be further off.", "relaxation_energies": "Missed. 20 were too large by 0.17 eV on average (53% of the measured mean), as an offset and not a factor, and the other hybrids' were larger still. In GaN about 0.07 eV of that comes from how the measured ones are defined. Changes within a host were good to 28%, and those over 0.1 eV had the right sign in 96% of pairs. Ten phonon energies were 37% too low, largely as they leave out the ions beyond the cell.", "light": "Missed. All 16 energies were too low, by 0.45 eV on average (17%; DD-r²SCAN's missed by 12% and HISS's by 11%) and by up to 1.3 in ZnO, though changes over 0.2 eV within a host all had the right sign. Ten widths in GaN were within 11% on average, but their order was unreliable.", "cross_sections": "Missed badly. 30 of 44 got a value. The 16 that release under three times their relaxation energy were off by a median factor of 10, and by up to 10⁵. The other 14 were off by a median factor of about 6,000, and by up to 10¹⁰ or more, nearly all too low, as were all 7 at attractive centres.", "barriers": "Missed. The cross-sections' own had a value for only 11, which missed by 0.02 eV on average, or as much as their size. Of the 16 classical barriers on the curves, 8 were under 0.1 eV, and the rest were 0.12 to 2.3 eV. So a high barrier or a small cross-section here doesn't show that the real capture is slow."}, "known_error": "A random sample, of 69 levels of 25 defects, was repeated in HSE06 in a cell about twice as large, at one k-point. In gaps over 2 eV the levels moved by 0.3% of the gap on average, the relaxation energies by 1.5% of their mean and the barriers by 5% of theirs. In narrower gaps those were 1.3%, 7% and 27%, the last mostly in a few cases. Cross-sections typically moved under twofold, but at worst by over 10⁵ (in Ge). By the later, fuller set of those repeats, about one in nine distances between the minima, and one in seven Huang–Rhys factors, moved by 10% or more. Searching 26 crossings in all coordinates changed their barriers by about 20% of their mean, and lowered 5 by over 0.1 eV. In a small cell, VASP's HSE06 repeated 172 sums of the two relaxation energies to 0.3% of their mean in the wider gaps, and to 0.5% in the narrower. In one more it ended in another electronic state, and was 55% higher. A barrier that rests on an extended curve is rough. Searching 61 defects again, with three times the random moves, found a lower state at 7 of their 183 stable charges (4%).", "definitions": "Q is the mass-weighted distance along the straight line from the higher charge's minimum (x = 0) to the lower's (x = 1). A charge's relaxation energy is its energy at the other's structure above its own minimum. Its phonon energy is from the cell's curvature along Q about that minimum, and its Huang–Rhys factor counts the phonons in its relaxation. A barrier on the curves is the least classical energy at which the two states meet, with the carrier at its band's edge. Tunnelling or a crossing off the line can make a real activation energy far lower, and a repulsive centre's field adds to it. Marcus's is (released − λ)²/4λ, for the mean relaxation energy λ, where the two are within twofold. A capture is inverted if it releases more than the final charge's relaxation energy. Light's energies are vertical ones, between the level and that band's edge. They're given where they lie in the gap and both charges keep the carrier on the defect, and don't show that it glows. A width is at half height, for a Gaussian. It takes one vibration along the line for all those in the cell, and so is narrower than they would give wherever soft and stiff ones both take part. A cross-section is for direct capture by many phonons alone, into one final structure, and is the coefficient over √(3kT/m), with the density-of-states mass. It leaves out capture through excited or hydrogen-like states, other vibrations, Auger capture and light, so a real one can be far larger. The carrier is taken to be in its band, though many oxides trap holes by themselves. A host's atom between the sites, with an empty site beside it, has sometimes just swung aside by about 1 Å, with its bonds whole. A small v is a vacancy.", "notes_with_values_in_HSE06_unless_they_name_another_method": ["In this host HSE06 traps a hole with no defect, about 0.24 eV from its band's edge. So a defect binds one only by as much as its level is deeper than that.", "Some of these results are doubtful; see the notes after them."], "band_gap_eV": {"HSE06": 4.21, "DD-r²SCAN": 5.54, "HISS": 5.39, "r²SCAN": 3.02}, "level_above_valence_band_eV": {"HSE06": 1.18, "DD-r²SCAN": 1.91, "HISS": 1.71, "r²SCAN": 0.46}, "distance_between_the_minima_u½Å": {"HSE06": 2.62, "DD-r²SCAN": 2.75, "HISS": 2.9, "r²SCAN": 2.21}, "longest_move_of_an_atom_Å": {"HSE06": 0.24, "DD-r²SCAN": 0.25, "HISS": 0.24, "r²SCAN": 0.19}, "part_of_each_relaxation_energy_from_ions_beyond_the_cell_eV": 0.3, "states": [{"charge": 0, "net_spin_μB": 3, "structure_in_HSE06": "One Ga lies between the sites, with 6 O at 1.90 to 2.04 Å. One In lies on a 6-fold site of Ga, with 6 O at 2.07 to 2.23 Å. A 4-fold site of Ga is empty, 1.88 Å from the Ga and 3.15 Å from the In. A 4-fold site of Ga is empty, 1.75 Å from the Ga and 5.28 Å from the In. The two empty sites are 3.61 Å apart. Those two atoms are 4.01 Å apart.", "relaxation_is_a_rough_one_from_an_extended_curve_in": "r²SCAN", "relaxation_energy_eV": {"HSE06": 0.99, "DD-r²SCAN": 1.23, "HISS": 1.35, "r²SCAN": 0.56}, "phonon_energy_meV": {"HSE06": 34, "DD-r²SCAN": 34, "HISS": 33, "r²SCAN": 28}, "Huang_Rhys_factor": {"HSE06": 24.0, "DD-r²SCAN": 31.0, "HISS": 35.0, "r²SCAN": 13.0}}, {"charge": -1, "net_spin_μB": 2, "structure_in_HSE06": "One Ga lies between the sites, with 6 O at 1.97 to 2.00 Å. One In lies on a 6-fold site of Ga, with 6 O at 2.08 to 2.23 Å. A 4-fold site of Ga is empty, 1.86 Å from the Ga and 3.15 Å from the In. A 4-fold site of Ga is empty, 1.75 Å from the Ga and 5.27 Å from the In. The two empty sites are 3.61 Å apart. Those two atoms are 4.00 Å apart.", "relaxation_energy_eV": {"HSE06": 1.46, "DD-r²SCAN": 1.57, "HISS": 1.63, "r²SCAN": 0.94}, "phonon_energy_meV": {"HSE06": 37, "DD-r²SCAN": 38, "HISS": 38, "r²SCAN": 36}, "Huang_Rhys_factor": {"HSE06": 35.0, "DD-r²SCAN": 37.0, "HISS": 39.0, "r²SCAN": 22.0}}], "electron_capture": {"reaction": "In_Ga–v_Ga(0) + e⁻ → In_Ga–v_Ga(-1)", "centre": "neutral", "energy_released_eV": {"HSE06": 3.03, "DD-r²SCAN": 3.64, "HISS": 3.68, "r²SCAN": 2.57}, "barrier_rests_on_an_extended_curve_in": "HSE06, DD-r²SCAN, HISS and r²SCAN", "Marcus's_barrier_eV": {"HSE06": 0.66, "DD-r²SCAN": 0.89, "HISS": 0.8, "r²SCAN": 1.09}, "emitted_light_eV": {"HSE06": 1.56, "DD-r²SCAN": 2.06, "HISS": 2.04, "r²SCAN": 1.62}, "its_width_at_0_K_eV": {"HSE06": 0.6, "DD-r²SCAN": 0.64, "HISS": 0.63, "r²SCAN": 0.48}, "absorbed_light_that_frees_the_carrier_eV": {"HSE06": 4.02, "DD-r²SCAN": 4.87, "HISS": 5.03}, "doubts_on_the_cross_section": "The coupling along the line is very weak, as it is where symmetry forbids it, so other vibrations, or a band just past the edge, may carry the capture. With the coupling at In_Ga–v_Ga(-1) instead, HSE06 gives 3.9e-22 cm², though that coupling may be another orbital's.", "direct_multiphonon_cross_section_at_300_K_cm²": {"HSE06": 6.9e-24, "DD-r²SCAN": "under 1e-24", "HISS": "under 1e-24", "r²SCAN": "under 1e-24"}, "in_HSE06": {"coupling_eV_per_u½Å": 0.0006, "coupling_taken_at": "In_Ga–v_Ga(0)", "Sommerfeld_factor_at_300_K": 1.0, "coefficient_at_300_K_cm³_per_s": 1.6e-16, "cross_section_cm²": {"150 K": "under 1e-24", "450 K": 4.8e-23}, "its_activation_energy_near_300_K_eV": 0.11}}, "hole_capture": {"reaction": "In_Ga–v_Ga(-1) + h⁺ → In_Ga–v_Ga(0)", "centre": "attractive", "energy_released_eV": {"HSE06": 1.18, "DD-r²SCAN": 1.91, "HISS": 1.71, "r²SCAN": 0.46}, "barrier_rests_on_an_extended_curve_in": "HSE06, DD-r²SCAN, HISS and r²SCAN", "barrier_on_the_curves_eV": {"HSE06": 0.0, "DD-r²SCAN": 0.08, "HISS": 0.04, "r²SCAN": 0.01}, "Marcus's_barrier_eV": {"HSE06": 0.0, "DD-r²SCAN": 0.05, "HISS": 0.01, "r²SCAN": 0.03}, "emitted_light_eV": {"HSE06": 0.19, "DD-r²SCAN": 0.68, "HISS": 0.36}, "absorbed_light_that_frees_the_carrier_eV": {"HSE06": 2.64, "DD-r²SCAN": 3.48, "HISS": 3.35, "r²SCAN": 1.4}, "doubts_on_the_cross_section": "A value over 1.1e-14 cm² passes what s-wave scattering allows at 300 K, so it only shows that the capture is very fast.", "direct_multiphonon_cross_section_at_300_K_cm²": {"HSE06": 3.2e-14, "DD-r²SCAN": 4.4e-15, "HISS": 1.6e-14, "r²SCAN": 2.7e-14}, "its_range_among_the_hybrids_in_decades": 0.9, "in_HSE06": {"coupling_eV_per_u½Å": 0.0061, "coupling_taken_at": "In_Ga–v_Ga(0)", "Sommerfeld_factor_at_300_K": 28.0, "coefficient_at_300_K_cm³_per_s": 1.9e-07, "cross_section_cm²": {"150 K": 6.9e-14, "450 K": 2e-14}, "its_activation_energy_near_300_K_eV": -0.03}}, "agreement_between_methods": {"the_level_lies": {"in the gap's lower half": "HSE06, DD-r²SCAN, HISS and r²SCAN"}, "the_lower_barrier_on_the_curves_is": {"the hole's": "HSE06, DD-r²SCAN, HISS and r²SCAN"}, "the_electron's_capture_is": {"inverted": "HSE06, DD-r²SCAN, HISS and r²SCAN"}, "the_hole's_capture_is": {"inverted": "HSE06, DD-r²SCAN and HISS", "not inverted": "r²SCAN"}, "range_of_λ_among_the_hybrids_as_percent_of_its_mean": 19}, "atoms_in_HSE06": {"orbital_that_takes_the_carrier": "By Löwdin's projections at x = 0.5 and one k-point, which can make like atoms differ, it has 44% on O4 (mostly p) and 39% on O3 (mostly p), and 1% on the half of the atoms that is furthest from the defect.", "bonds_and_near_distances_that_change_most_Å_from_0_to_-1": ["O3–O4 2.31 → 2.73", "O5–O3 3.174 → 3.039", "O6–O4 3.207 → 3.087", "O3–O1 2.986 → 2.870", "O4–Ga3 2.010 → 1.904", "Ga4–O3 2.003 → 1.909", "Ga1–O1 1.900 → 1.974", "O2–Ga1 1.910 → 1.981", "Ga2–O4 1.872 → 1.817", "O4–Ga1 2.037 → 1.984"], "shortest_distances_between_a_vacancy's_neighbours_Å": ["O–O 2.85 → 2.94 (2.96 in the perfect crystal)", "O–O 2.96 → 2.86 (3.04 in the perfect crystal)", "O–O 2.99 → 2.87 (3.04 in the perfect crystal)", "O–O 2.94 → 2.93 (2.96 in the perfect crystal)", "O–O 2.89 → 2.99 (2.96 in the perfect crystal)", "O–O 3.00 → 2.99 (2.96 in the perfect crystal)"], "columns": "atom | place at x = 0, in Å from the defect's middle | move to x = 1, in Å | moments at x = 0 and 1, in μB | Bader charges likewise", "nearest_atoms": ["In1 | -2.86 0.03 -0.84 | 0.00 0.01 0.01 | 0.00 0.00 | 2.02 2.02", "Ga1 | 0.98 -0.11 0.32 | -0.01 0.15 -0.01 | 0.00 0.00 | 2.07 2.06", "O1 | 0.61 -1.42 1.64 | 0.00 0.02 -0.03 | 0.02 0.01 | -1.33 -1.33", "O2 | 1.30 -1.40 -1.05 | 0.00 0.02 0.02 | 0.01 0.01 | -1.33 -1.33", "O3 | 0.67 1.55 1.40 | -0.06 -0.08 0.22 | 0.44 0.01 | -1.06 -1.33", "O4 | 1.23 1.55 -0.84 | 0.07 -0.08 -0.18 | 0.50 0.01 | -1.02 -1.33", "O5 | 2.15 0.02 3.75 | 0.03 0.00 0.02 | 0.88 0.87 | -0.72 -0.73", "O6 | -0.29 0.04 -3.23 | -0.02 0.01 -0.01 | 0.88 0.88 | -0.73 -0.73", "O7 | -0.97 0.03 0.13 | -0.01 0.01 0.00 | 0.00 0.00 | -1.35 -1.35", "O8 | 2.96 0.04 0.47 | 0.01 0.00 0.00 | 0.00 0.00 | -1.35 -1.36", "O9 | -2.58 -1.65 -2.03 | -0.01 0.00 0.01 | 0.00 0.00 | -1.33 -1.33", "O10 | -2.59 1.72 -2.03 | 0.00 0.00 0.00 | 0.00 0.00 | -1.33 -1.33", "O11 | -4.96 0.04 -1.15 | 0.00 0.00 0.00 | 0.00 0.00 | -1.33 -1.34", "O12 | -3.14 -1.57 0.67 | 0.00 -0.01 0.00 | 0.00 0.00 | -1.34 -1.35", "Ga2 | 0.20 3.01 -1.37 | 0.07 -0.09 0.01 | 0.01 0.00 | 1.99 1.98", "Ga3 | 3.24 1.54 -0.80 | -0.05 -0.01 -0.05 | 0.01 0.00 | 2.04 2.03", "Ga4 | -1.33 1.55 1.36 | 0.04 -0.01 0.05 | 0.01 0.00 | 2.03 2.03"]}, "curves_in_HSE06": {"columns": "x | Q in u½Å | the cell's energy in eV above its own minimum, of In_Ga–v_Ga(0) | of In_Ga–v_Ga(-1). Brackets mark a point that the curve leaves out, as one charge's electrons are changing their state there or before it, and a dash one that wasn't obtained.", "points": ["-1.41 | -3.71 | 2.642 | –", "-1.09 | -2.85 | 1.436 | –", "-0.75 | -1.96 | 0.627 | –", "-0.39 | -1.03 | 0.161 | (1.848)", "0.00 | 0.00 | 0.000 | 1.164", "0.25 | 0.66 | 0.058 | 0.660", "0.50 | 1.31 | 0.222 | 0.291", "0.75 | 1.97 | 0.462 | 0.072", "1.00 | 2.62 | (0.695) | 0.000", "1.35 | 3.53 | (0.925) | 0.136", "1.73 | 4.54 | – | 0.594", "2.13 | 5.58 | – | 1.394", "2.55 | 6.69 | – | 2.593"]}, "host_crystal": {"primitive_cell_Å": ["0.0000 3.0398 0.0000", "-1.3888 0.0000 5.6410", "6.1283 -1.5199 0.0022"], "supercell_matrix": [[-2, -2, -1], [-4, 1, 0], [1, -1, -2]], "nearest_image_Å": 12.6, "means_over_directions_in_r²SCAN": {"optical_permittivity": 3.78, "static_permittivity": 11.0, "mean_longitudinal_optical_phonon_meV": 80}, "masses_of_one_band_and_valley_in_HSE06": {"electron": {"density_of_states": 0.27, "harmonic_mean": 0.27}, "hole": {"density_of_states": 3.7, "harmonic_mean": 3.6}}}, "notes_on_the_results": {"notes_with_values_in_HSE06_unless_they_name_another_method": ["The search for starts, in HSE06 or r²SCAN, met a state well under its own lowest In_Ga–v_Ga(0), at this charge or another, in which the host had rearranged further or another defect had formed. That state wasn't taken as a start.", "In the search for starts In_Ga–v_Ga(0) had another spin within 0.1 eV, so its spin is undecided.", "In HSE06 and DD-r²SCAN the carrier changes its orbital on the defect between the minima. The curves keep to one orbital, so barriers beyond that change are less sure."]}, "run_times": ["HSE06 relaxation and search for lower electronic states in our DFT code, 3 runs (169 atoms): 30 to 42 s each on one H100.", "HSE06 in our DFT code: both charges' relaxations, the points of both curves, and the searches for lower electronic states (169 atoms): 283 s on one H100.", "HSE06 relaxation of the perfect supercell, and band edges in the primitive cell, in our DFT code (170 atoms): 19 s on one H200.", "HSE06 electron–phonon couplings with the band edges in our DFT code (169 atoms): 231 s on one H100.", "DD-r²SCAN in our DFT code: both charges' relaxations, the points of both curves, and the searches for lower electronic states (169 atoms): 379 s on one H100.", "DD-r²SCAN relaxation of the perfect supercell, and band edges in the primitive cell, in our DFT code (170 atoms): 17 s on one H200.", "HISS in our DFT code: both charges' relaxations, the points of both curves, and the searches for lower electronic states (169 atoms): 354 s on one H100.", "HISS relaxation of the perfect supercell, and band edges in the primitive cell, in our DFT code (170 atoms): 51 s on one H200.", "r²SCAN in our DFT code: both charges' relaxations, the points of both curves, and the searches for lower electronic states (169 atoms): 1,028 s on 32 vCPUs (Intel Xeon 6975P-C).", "r²SCAN relaxation of the perfect supercell, and band edges in the primitive cell, in our DFT code (170 atoms): 20 s on 32 vCPUs (AMD EPYC)."]}